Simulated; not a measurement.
{"formula": "Sc2Te3", "space_group": "P2_1/m", "property": "lattice thermal conductivity", "of": {"temperature_K": 600}, "method": {"name": "the phonons' Boltzmann equation with three-phonon, four-phonon and isotope scattering, and wave-like tunnelling between branches, on forces from r²SCAN+rVV10", "program": "The DFT code, phono3py 4.13 and FourPhonon 1.3, with our own scripts for the force constants", "known_error": "In our test of r²SCAN near 300 K on 44 crystals that are bonded in three dimensions, it lay typically 13% above single crystals' measured values and 50% above polycrystals', and one in ten was off by a factor of 2."}, "notes": ["The conductivity is a mean over directions, for the perfect lattice as it is at 0 K, whether or not that survives to this temperature.", "The force constants were fitted to the forces in 142 randomly displaced supercells, with Born charges found by perturbation theory with r²SCAN.", "The strongest bonds set the cubic forces' share, which says little of a loosely held atom.", "The carriers' medians are weighted by the heat that each mode carries, and that of the free path needn't be the product of the other two. These medians follow whichever modes still carry the heat, so more scattering can raise them.", "The carriers' speed along a direction is only its part that way, and the figures that name no direction are of the mean.", "Branches are counted from the lowest at each wavevector.", "The phonons' mesh has 945 wavevectors, and a listed mode's share of the heat is that of all its equivalent wavevectors together. The modes nearest Γ also stand for the longer waves that the mesh misses, so their shares, and those of the lowest frequencies, depend on the mesh.", "Tunnelling between branches is in the conductivity, and is left out of the shares of the heat and of the medians.", "An element's sites are numbered in the order in which the structure lists them.", "Wavevectors q are in the reciprocal axes of the conventional cell.", "The values leave out spin–orbit coupling.", "The remaining notes are on the crystal's structure and ground state.", "The ground state's two gaps alone don't show whether spin–orbit coupling has inverted the bands.", "With spin–orbit coupling a gap in r²SCAN+rVV10 is usually too narrow, unless the bands are inverted, so it needn't be nearer the real one than the gap without."], "caution": "The crystal's structure or ground state is in some doubt; see the notes after the results.", "values": {"conductivity_W_per_m_K": 1.7, "conductivity_by_axis_W_per_m_K": {"a": 1.3, "b": 2.3, "c": 1.3}, "principal_conductivities_W_per_m_K": [1.1, 1.6, 2.3], "isotopically_pure_conductivity_W_per_m_K": 1.7, "conductivity_in_100_nm_grains_W_per_m_K": 1.3, "conductivity_by_axis_within_one_100_nm_grain_W_per_m_K": {"a": 0.93, "b": 1.9, "c": 0.9}, "frequency_below_which_heat_is_carried_in_100_nm_grains_cm-1": {"50%": 43, "90%": 98}, "percent_of_heat_by_the_lowest_three_branches_in_100_nm_grains": 69, "lattice_thermal_diffusivity_mm2_per_s": 1.2, "isochoric_heat_capacity_MJ_per_m3_K": 1.37, "heat_carriers": {"median_free_path_nm": 23, "median_speed_km_per_s": 1.9, "median_lifetime_ps": 11, "percent_of_heat_capacity_that_carries_half_the_heat": 1.1}, "heat_carriers_along_the_best_direction": {"median_speed_km_per_s": 1.4, "median_lifetime_ps": 8.8, "percent_of_heat_capacity_that_carries_half_the_heat": 1.5}, "heat_carriers_along_the_worst_direction": {"median_speed_km_per_s": 1.2, "median_lifetime_ps": 17, "percent_of_heat_capacity_that_carries_half_the_heat": 0.36}, "frequency_below_which_heat_is_carried_cm-1": {"50%": 35, "90%": 86}, "percent_of_heat_by_frequency_cm-1": {"0 to 20": 21, "20 to 40": 36, "40 to 60": 22, "60 to 80": 9, "80 to 100": 5, "100 to 120": 2, "120 to 140": 0, "over 140": 5}, "percent_of_heat_by_branch": {"1": 26, "2": 24, "3": 26, "4": 4, "5": 3, "6": 2, "7 to 30": 14}, "modes_that_carry_the_most_heat": [{"branch": 3, "at": "q = (1/9, 0, 0)", "equivalent_wavevectors": 2, "frequency_cm-1": 18, "speed_km_per_s": 3.4, "lifetime_ps": 66, "percent_of_heat": 2.7}, {"branch": 3, "at": "q = (0, 1/15, 0)", "equivalent_wavevectors": 2, "frequency_cm-1": 21, "speed_km_per_s": 3.8, "lifetime_ps": 42, "percent_of_heat": 2.4}, {"branch": 3, "at": "q = (0, 0, 1/7)", "equivalent_wavevectors": 2, "frequency_cm-1": 17, "speed_km_per_s": 3.7, "lifetime_ps": 54, "percent_of_heat": 2.3}, {"branch": 3, "at": "q = (1/9, 1/15, 0)", "equivalent_wavevectors": 4, "frequency_cm-1": 27, "speed_km_per_s": 3.6, "lifetime_ps": 21, "percent_of_heat": 1.7}, {"branch": 2, "at": "q = (0, 1/15, 1/7)", "equivalent_wavevectors": 4, "frequency_cm-1": 16, "speed_km_per_s": 2.2, "lifetime_ps": 48, "percent_of_heat": 1.4}, {"branch": 2, "at": "q = (1/9, 0, −1/7)", "equivalent_wavevectors": 2, "frequency_cm-1": 11, "speed_km_per_s": 1.9, "lifetime_ps": 120, "percent_of_heat": 1.4}, {"branch": 3, "at": "q = (0, 1/15, 1/7)", "equivalent_wavevectors": 4, "frequency_cm-1": 27, "speed_km_per_s": 3.7, "lifetime_ps": 17, "percent_of_heat": 1.4}, {"branch": 2, "at": "q = (1/9, 1/15, 0)", "equivalent_wavevectors": 4, "frequency_cm-1": 17, "speed_km_per_s": 2.1, "lifetime_ps": 50, "percent_of_heat": 1.4}], "heat_capacity_weighted_anharmonic_linewidth_percent_of_frequency": 3.6, "cubic_forces_at_classical_thermal_displacements_percent_of_harmonic": 28, "four_phonon_percent_of_heat_carrying_phonons_scattering": 9, "tunnelling_percent_of_conductivity": 8}, "structure": {"cell": {"a": 7.201, "b": 4.113, "c": 10.368, "beta": 102.78}, "sites": [["Sc", "2e", 0.1324, 0.25, 0.1464], ["Sc", "2e", 0.2701, 0.25, 0.5102], ["Te", "2e", 0.5217, 0.25, 0.3256], ["Te", "2e", 0.748, 0.25, 0.0043], ["Te", "2e", 0.9657, 0.25, 0.6608]], "relaxed_in": "r²SCAN+rVV10", "starting_structure": "a calculated one from the Alexandria database"}, "ground_state": {"method": "r²SCAN+rVV10", "program": "dft", "energy_above_hull_meV_per_atom": 15, "magnetic_order": "none"}, "notes_on_the_results": {"notes": ["The direction of the lowest principal value lies 34° from c.", "The conductivity would be 10% higher without four-phonon scattering, and 1% lower in the relaxation-time approximation.", "Our own correction for the longest sound waves, which phono3py's mesh samples poorly, gives 11% of the conductivity.", "The grains' walls are taken to scatter every phonon. The conductivity in grains includes 0.14 W/(m K) of tunnelling, which was calculated again with the walls' scattering added to the modes' widths. The values by axis within one grain include tunnelling.", "Tunnelling isn't calculated again for the mean values without four-phonon scattering and with one isotope of each element, but is held at 0.14 W/(m K).", "By the fitted force constants, the lowest optical mode at Γ is 57 cm⁻¹, moving the atoms mostly along b, with 79% of its kinetic energy on Te (46% on Te2 and 31% on Te1) and 21% on Sc (12% on Sc1); and the lowest mode of the waves that double the cell, at q = (0, 0, 1/2), is 28 cm⁻¹, moving the atoms mostly along a, with 82% of its kinetic energy on Te (35% on Te3 and 34% on Te1) and 18% on Sc (12% on Sc2). Under 40 cm⁻¹ the fit can be off by tens of cm⁻¹, and can hide a weak instability. A mode can be low because its atoms are heavy, so these shares needn't show which atom is held most loosely.", "A separate calculation of its harmonic spectrum, by frozen waves, found no imaginary mode at its own wavevectors.", "The remaining notes are on the crystal's structure and ground state.", "The crystal lies 15 meV per atom above another structure of this formula, a measured one (COD 9008008) in space group Fddd.", "In r²SCAN+rVV10, a gap as narrow as this crystal's is often half the real one, or less."]}, "run_times": {"this_property": ["Drawing of randomly displaced supercells: 1 s on 4 vCPUs (AMD EPYC).", "r²SCAN+rVV10 single point, 146 runs: from 8 s (40 atoms, 4 k-points) to 48 s (50 atoms, 24 k-points) on 16 vCPUs (AMD EPYC), summing to 37 min.", "r²SCAN DFPT permittivity and Born charges with their ground state (10 atoms, 120 k-points, further k-points of its own for the field's response): 1.9 min on 16 vCPUs (AMD EPYC).", "phono3py and FourPhonon, phonon Boltzmann transport with three-phonon scattering and randomly sampled four-phonon processes, after a fit of force constants to given forces (10 atoms, 945 three-phonon q-points): 5.5 min on 16 vCPUs (AMD EPYC).", "Together these used 12 vCPU-hours."]}}